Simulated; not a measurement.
{"formula": "In3GaAs4", "space_group": "P-43m", "property": "point defect", "of": {"defect": "interstitial In"}, "method": {"name": "r²SCAN+rVV10 supercell at one k-point, searched from several starting structures in PBEsol, corrected for its size, and set against HSE06's band edges", "program": "VASP 6.6.1, with our DFT code for the band edges and the permittivity, and pydefect 0.10.1 for the correction", "known_error": "This sort of defect wasn't checked systematically, but donors' levels deeper than 0.1 eV were 0.4 eV from measured ones on average, and anion vacancies' 0.6 eV; formation energies were 0.5 eV off for Schottky and Frenkel pairs, nearly all in halides, and a like calculation of neutral oxygen vacancies was 0.8 eV off."}, "notes": ["Charges from +3 to +1 were calculated, in a supercell of 48 atoms whose images lie 10.3 Å apart. There, at one mean-value k-point, away from Γ, VASP relaxed 14 defect structures with PBEsol, and then, with r²SCAN+rVV10, the best at each charge that the defect held. A relaxation stops, often at its first step in the second functional, once it is predicted to gain under 4 meV more in the first or 8 meV in the second, and that gain is counted. One that runs out of steps may have up to 50 meV left. The size correction (after Kumagai and Oba) uses a static permittivity of 14.5, from our DFT code's perturbation theory with r²SCAN. That functional gives this crystal a direct gap of only 0.28 eV, so the permittivity is a rough one, from a coarse k-mesh that avoids the points of high symmetry."], "caution": "The crystal's structure or ground state is in some doubt; see the notes after the results.", "structure": {"cell": {"a": 5.973}, "sites": [["In", "3c", 0, 0.5, 0.5], ["Ga", "1a", 0, 0, 0], ["As", "4e", 0.2395, 0.2395, 0.2395]], "relaxed_in": "r²SCAN+rVV10", "starting_structure": "an ordered model of a disordered alloy, made by putting other elements into a structure from the Materials Project or the Crystallography Open Database and relaxing it with the learned potential PET-OMat"}, "values": {"host_band_gap_eV": 0.58, "stable_charges": [3, 2, 1, 0], "further_charges_may_be_stable": true, "transition_levels": [{"charges": "+3/+2", "above_valence_band_eV": 0.02, "below_conduction_band_eV": 0.56}, {"charges": "+2/+1", "above_valence_band_eV": 0.24, "below_conduction_band_eV": 0.34}, {"charges": "+1/0", "above_valence_band_eV": 0.58, "below_conduction_band_eV": 0.0, "kind": "shallow donor"}], "formation_energy_with_fermi_level_at_valence_band_top_eV": {"+3": 1.28, "+2": 1.3, "+1": 1.54, "0": 2.12}, "formation_energy_with_fermi_level_in_mid_gap_eV": 1.83, "growth_for_these_energies": {"favours_the_defect": "most", "chemical_potentials_from_elements_at_0_K_eV": {"In": 0.0}, "in_equilibrium_with": ["the phases into which the crystal would decompose, in its place", "elemental In"]}, "opposite_growth": {"chemical_potentials_from_elements_at_0_K_eV": {"In": -0.72}, "in_equilibrium_with": ["the phases into which the crystal would decompose, in its place", "elemental As", "solid GaAs from the Materials Project"], "adds_to_formation_energy_eV": 0.72}, "unpaired_electrons": {"+3": 0, "+2": 1, "+1": 0}}, "ground_state": {"method": "r²SCAN+rVV10", "program": "our DFT code", "energy_above_hull_meV_per_atom": 15, "magnetic_order": "none"}, "notes_on_the_results": {"notes": ["Aligned by the mean electrostatic potential, HSE06's valence-band top lies 0.14 eV below r²SCAN+rVV10's, and its conduction-band bottom 0.18 eV above r²SCAN+rVV10's, whose gap is 0.26 eV with the supercell's settings. Unless it is said below, a deep level stays put while those edges move, so its depth changes by that edge's shift.", "The level (+1/0) is shallow: no supercell had that charge, and a hydrogen-like model with a calculated band mass of 0.052 free-electron masses binds it by under 0.01 eV.", "At a charge of +3, it has 4 As at 2.59 to 2.72 Å, and one Ga atom has moved 3.0 Å away from it. At a charge of +2, with one unpaired electron and 31% of the atoms' spin on one Ga, it has 4 As at 2.60 to 2.73 Å and 1 Ga at 3.14 Å, and one Ga atom has moved 3.0 Å away from it. At a charge of +1, it has 4 As at 2.56 to 2.72 Å and 1 Ga at 2.85 Å, and one Ga atom has moved 2.6 Å away from it.", "These energies put the crystal 15 meV per atom above its competing phases of other formulas, which is within the functional's error, so it is taken as level with them, which narrows the chemical potentials' range or fixes them.", "At a charge of +2 the defect can capture an electron from the conduction-band bottom, which frees 0.34 eV. Its luminescence isn't settled, since the runs of the two charges have the added atom or a neighbour in quite different places, which may be other forms, or only other sites of the same kind, so these numbers are only for information. The atoms then move, and give 0.13 eV to phonons, so the emission peaks at 0.21 eV. Of that relaxation, 0.07 eV is the correction for the cell's size, mostly for the ions' polarisation beyond it. The motion and its forces are only those within the cell. They relax too little within the cell for the phonons' energy to be told from noise, but by a classical estimate the band is 0.20 eV wide at half its height at 300 K. As it came, that energy is 23 meV, for a Huang–Rhys factor of 5.9, which is only for information. The two states' parabolas cross 0.08 eV up, which is the classical barrier to capture without light. Any error in HSE06's gap passes into these energies. The atoms' path between the two charges isn't known, so the phonons' energy, the Huang–Rhys factor and the barrier can't be trusted. With so little relaxation the barrier can't be told from noise either. In our tests in GaN, this method's emission peaks were 0.15 to 0.9 eV too low.", "No run was made at a charge of 0, so a deeper state there isn't ruled out. No run was made at a negative charge, since the search stops where PBEsol shows no level of the defect's own for more electrons, so such a state isn't ruled out. That near the valence-band top, and at so high a charge, (+3/+2) and (+2/+1) may not lie in the gap at all, given the error of the correction for the cell's size. At charges of +3 and +1, five of the structures began with this In exchanged with a nearby Ga, or in a further void, between cations. Low-lying results were relaxed at neighbouring charges too. The promising ones were relaxed with r²SCAN+rVV10 too, and were to count only where they lay over 0.05 eV below the best other structure. In VASP's runs with r²SCAN+rVV10, those led to a lower structure than the rest of the search did, by 0.24 eV at +3, 0.39 eV at +2 and 0.29 eV at +1. At +3, +2 and +1 this In has taken the place of one Ga, and lies 0.18 to 0.30 Å from that site. So the defect is there really In on Ga's site, with an interstitial Ga 2.85 to 3.17 Å away. At +3 that Ga has 4 As at 2.54 Å. No barrier between the forms was calculated, so a higher one may persist, with other levels. With a shallow or a trapped carrier, the defect keeps the form that it has at the charge which binds that carrier. The distortions that might trap a carrier at +3 were sought only on the In and the atoms nearest it, which needn't include the displaced Ga. Once this In has the site of one Ga, and that atom lies about 4.6 Å away or more, the two are taken as separate defects, and aren't counted here. Those may together cost less.", "Where this defect's charge is +3 or +2, an atom has left its site, or a carrier lies some way off, so the defect has no clear centre. The size correction's point charge is then put at whichever of several places, among the defect's parts, makes the correction largest. One point charge describes so extended a defect only roughly, so those energies and their levels are less sure.", "The size correction reaches 1.6 eV, so the energy at a charge of +3 is less sure. The level (+3/+2) lies inside r²SCAN's own valence band, and would leave the gap if it moved with that edge to HSE06's. The charge +2 is stable by only 0.11 eV, which is within this method's error, so it may not be stable at all. Each charge's spin was chosen in PBEsol, at a k-point that splits degenerate levels, so a higher one may be the true one. Only its likeliest places were calculated, so a lower one may have been missed. With so narrow a gap in r²SCAN the bands are far from parabolic, so the band mass is rough, and so is a shallow level's depth. Only the nearest neighbours are listed, so longer bonds may be left out.", "The remaining notes are on the crystal's structure and ground state.", "In r²SCAN+rVV10, a gap as narrow as this crystal's is often half the real one, or less."]}, "run_times": {"this_property": ["Our DFT code, r²SCAN single point, 2 runs (8 atoms): 9 s (54 k-points) and 15 s (256 k-points) on 4 vCPUs (Intel Xeon).", "Our DFT code, r²SCAN single point with band energies, 4 runs (8 atoms): from 9 s (5×5×5 k-mesh, bands at 4 k-points) to 16 s (108 k-points, bands at 51 k-points) on 4 vCPUs, summing to 47 s.", "Our DFT code, HSE06 single point with band energies, 2 runs (8 atoms, 5×5×5 k-mesh): 37 s (bands at 1 k-point) and 44 s (bands at 3 k-points) on 16 vCPUs (AMD EPYC).", "Our DFT code, r²SCAN DFPT permittivity and Born charges with their ground state (8 atoms, 54 k-points): 3.3 min on 4 vCPUs (Intel Xeon).", "Our DFT code, r²SCAN DFPT Γ-point phonons with their ground state (8 atoms, 54 k-points): 17 min on 4 vCPUs (Intel Xeon).", "pydefect, finite-size charge corrections, 22 runs: 2 to 4 s each on 4 vCPUs, summing to 61 s.", "Its runs, timed or not, include those on the perfect crystal, and any on an element, but not those behind its hull of competing phases."]}}